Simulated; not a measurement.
{"formula": "CaMn2SnO6", "space_group": "R3", "property": "surface energy and band edges", "of": {"face": "(1 1 -2 0)", "terminations": ["2 O, with O at 0.59 Å beneath it as cut", "O, with 2 O at 0.27 Å beneath it as cut"]}, "method": {"name": "r²SCAN+U (U = 1.7 eV on Mn) on a slab, with HSE06 for the band edges that are marked so", "program": "dft"}, "notes": ["The slab's two sides differ, so its energy and stress are their means, and any pair of numbers is in the order of the terminations.", "With a U, the d or f electrons at a face may have several states, and no other was sought.", "The slab is bare and stoichiometric. A learned potential (PET-OMat) chose its cut and starting positions, from which r²SCAN+U relaxed it, with its middle held.", "The values leave out spin–orbit coupling.", "The remaining notes are on the crystal's structure and ground state.", "In our tests on oxides, the gap in r²SCAN with a U missed measured ones by 0.5 eV on average, and was about as often too wide as too narrow.", "r²SCAN+U can choose the wrong magnetic order, or give one to a crystal that really has none."], "caution": "Some of these results are doubtful; see the notes after them.", "values": {"mean_surface_energy_J_per_m2": null, "ionisation_energy_eV": null, "electron_affinity_eV": null}, "structure": {"cell": {"a": 5.279, "c": 14.462}, "sites": [["Ca", "3a", 0, 0, 0], ["Mn", "3a", 0, 0, 0.213], ["Mn", "3a", 0, 0, 0.7265], ["Sn", "3a", 0, 0, 0.5197], ["O", "9b", 0.0372, 0.365, 0.7952], ["O", "9b", 0.0766, 0.7392, 0.2825]], "relaxed_in": "r²SCAN+U (U = 1.7 eV on Mn)", "starting_structure": "a calculated one from the Alexandria database", "slab": {"atoms": 60, "thickness_A": 15.8, "surface_cell": {"a": 5.7, "b": 7.77, "gamma": 84.0}}}, "ground_state": {"method": "r²SCAN+U", "program": "dft", "energy_above_hull_meV_per_atom": 58, "magnetic_order": "ferromagnetic"}, "notes_on_the_results": {"notes": ["The slab, or the cell that it's set against, may not have kept the crystal's state of spins and orbitals, since the slab has under a quarter of that cell's gap. So its figures are unreliable, and none is given as a value.", "The cut breaks 9.1 Mn–O (1.90 to 2.25 Å), 4.5 Ca–O (2.28 to 2.44 Å) and 4.5 Sn–O (2.06 to 2.11 Å) bonds per nm², for the two new faces together."], "on_the_method": {"known_error": "None applies, since it gives no value."}}, "run_times": {"this_property": ["The learned potential PET-OMat, first guess at the structure, which DFT may not use (10 atoms): 11 s on 4 vCPUs (AMD EPYC).", "The learned potential PET-OMat, screening and relaxations of candidate slabs, 6 runs (at most 96 atoms): from 47 s (1 face) to 4.3 min (13 faces) on 16 vCPUs (AMD EPYC), summing to 11 min.", "r²SCAN+U single point, 25 runs (spin-polarised): from 30 s (10 atoms, 260 k-points) to 22 min (90 atoms, 55 k-points, cell with vacuum) on 16 vCPUs, summing to 2.1 h.", "r²SCAN+U single point, 5 runs (10 atoms, spin-polarised): from 39 s (252 k-points) to 57 s (324 k-points) on 4 vCPUs (AMD EPYC), summing to 4.0 min.", "r²SCAN+U relaxation in a fixed cell, 5 runs (spin-polarised, cell with vacuum): from 2.0 min (40 atoms, 12 k-points, 9 steps) to 32 min (90 atoms, 20 k-points, 23 steps) on 16 vCPUs (Intel Xeon), summing to 47 min.", "r²SCAN+U single point with band energies, 2 runs (spin-polarised, cell with vacuum): 4.4 min (60 atoms, 20 k-points, bands at 29 k-points) and 18 min (90 atoms, 42 k-points, bands at 17 k-points) on 16 vCPUs (Intel Xeon).", "r²SCAN+U single point with band energies, 2 runs (10 atoms, bands at 1 k-point, spin-polarised): 6 s (4×4×4 k-mesh) and 12 s (196 k-points) on 4 vCPUs (AMD EPYC).", "HSE06 single point with band energies (10 atoms, 4×4×4 k-mesh, bands at 2 k-points, spin-polarised): 37 s on 16 vCPUs (Intel Xeon).", "HSE06 single point, 2 runs (9 k-points, spin-polarised, cell with vacuum): 3.9 min (40 atoms) and 16 min (60 atoms) on 16 vCPUs (Intel Xeon).", "Together these used 60 vCPU-hours.", "These runs were for 6 cuts of its faces together."]}}